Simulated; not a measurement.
{"formula": "InPaSe3", "space_group": "Cmcm", "property": "band gap", "method": {"name": "HSE06, without phonons or spin–orbit coupling, but for the values that name the coupling", "program": "dft", "known_error": "In our three tests on gaps that end in an empty f level, HSE06 without spin–orbit coupling lay 0 to 1.1 eV above the measured optical gap."}, "notes": ["The change that spin–orbit coupling makes to the gap is from HSE06 made self-consistent with it.", "Coordinates of k are in the reciprocal axes of the conventional cell.", "The remaining notes are on the crystal's structure and ground state.", "Few compounds of Pa have been made, so a missing competing phase is likelier than usual."], "values": {"band_gap_eV": 1.48, "gap_type": "indirect", "valence_top_at": "Γ", "conduction_bottom_at": "zone-boundary point k = (0.5, 0.5, 0)", "least_direct_gap_eV": 1.75, "least_direct_gap_at": "Γ", "band_gap_with_spin_orbit_eV": 1.31, "least_direct_gap_with_spin_orbit_eV": 1.54}, "structure": {"cell": {"a": 4.138, "b": 13.549, "c": 10.61}, "sites": [["In", "4c", 0, 0.2766, 0.25], ["Pa", "4a", 0, 0, 0], ["Se", "4c", 0, 0.9386, 0.25], ["Se", "8f", 0, 0.369, 0.5444]], "relaxed_in": "r²SCAN+rVV10", "starting_structure": "a calculated one from the Alexandria database"}, "ground_state": {"method": "r²SCAN+rVV10", "program": "dft", "energy_above_hull_meV_per_atom": 96, "band_gap_eV": 0.99, "band_gap_with_spin_orbit_eV": 0.77, "magnetic_order": "none"}, "run_times": {"this_property": ["HSE06 single point with band energies, 2 runs (10 atoms): 45 s (12 k-points, bands at 1 k-point) and 6.5 min (81 k-points, bands at 6 k-points) on 16 vCPUs (Intel Xeon).", "HSE06 single point (10 atoms, 81 k-points): 2.5 min on 16 vCPUs (Intel Xeon).", "HSE06+SOC single point with band energies (10 atoms, 12 k-points, bands at 1 k-point): 4.7 min on 16 vCPUs (Intel Xeon).", "Together these used 3.9 vCPU-hours."]}}